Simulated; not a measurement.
{"property": "adsorption energy", "adsorbate": "HF", "adsorbate_name": "hydrogen fluoride", "adsorbate_formula": "HF", "surface": "bare α-MoO₃(010)", "series": ["Adsorption of the hydrides of C, N, O and F on bare α-MoO₃(010), changing the element", "Adsorption of the hydrogen halides on bare α-MoO₃(010), changing the halogen", "Adsorption of HF on bare oxides, changing the oxide"], "definition": "The energy of the slab with one adsorbate, less those of the relaxed clean slab and the free adsorbate, so that a negative one means binding. It has no zero-point, thermal or spin–orbit term.", "method": "Plane-wave PAW DFT, with a dipole correction and Gaussian smearing of 0.01 eV, extrapolated to none. r²SCAN+rVV10 relaxed the slabs at a cutoff of 570 eV with a shifted 2×2 mesh. rev-vdW-DF2, RPBE-D3, HSE06-D3 and ωB97M-V are self-consistent single points on those structures, at 510 eV (570 for ωB97M-V). D3 is the dftd3 library's, with zero damping for RPBE and Becke–Johnson damping for HSE06. The free adsorbate is in a box, at Γ. The DFT code's cutoffs are the middle of a smooth edge, and its single points have its search for lower electronic states. The slab's runs have no spin, and that with the adsorbate was tested for a magnetic state.", "slab": "The slab was cut from the bulk crystal, with one double layer of octahedra, of which the lower Mo and two in three of their O are held. Its cell has 54 O and 18 Mo, and one adsorbate on one side, which is 0.77 per nm².", "search": "The learned potential PET-MAD with D3 proposed poses from 80 starts and 24 further moves. DFT took a few steps in 9 trials, and went on to relax 3. The search was for the whole molecule, and didn't look for its reactions, whose products may lie much lower. Starts were put in contact, so a barrier may lie between the gas and a structure here.", "known_errors": "Against 25 measured energies of small molecules on bare MgO, TiO₂ and ZnO, r²SCAN+rVV10 passed our check. It missed them by 0.12 eV on average (20% of their mean), always binding too strongly, and changes between like cases by 0.08 eV (23%). The other methods' errors in the energies were 9% in rev-vdW-DF2, 17% in RPBE-D3, 24% in HSE06-D3 and 19% in ωB97M-V. None of those adsorbates had F, so this case counts as unchecked. In 76 adsorptions of molecules on silicon and, less often, its oxide and nitride, mostly weak ones, the mean differences from our values corrected to CCSD(T) were 8% (0.05 eV) for r²SCAN+rVV10, 10% for rev-vdW-DF2, 12% for ωB97M-V, 15% for RPBE-D3 and 17% for HSE06-D3. In 70 random cases, two searches that were at least as thorough as this one differed by over 0.05 eV in five (by up to 1.2 eV, or about 50%), and in a sixth only one of them found a minimum with the molecule whole. So a lower structure is missed in a few per cent or more. In 25 cases, 1.3 to 2 times the area moved the energy by 0.02 eV on average (1%), and 0.19 at most. In 27 cases on nine crystalline faces, a slab half as thick again moved it by 0.01 eV on average (1%) and 0.08 at most, but on rutile TiO₂(110) the thickness moved it by up to 0.3 eV (12%).", "notes": ["The face's indices are those of the setting Pbnm. The slab is one sheet, which is too thin for a step that removes Mo."], "adsorption_energy_eV": {"r²SCAN+rVV10": -0.3, "rev-vdW-DF2": -0.19, "RPBE-D3": -0.13, "HSE06-D3": -0.17, "ωB97M-V": -0.25}, "agreement": "The 5 functionals agree on the sign. They span 0.17 eV, or 57% of r²SCAN+rVV10's value.", "in_r²SCAN+rVV10": {"geometry": {"about": "A bond here is a distance within 0.4 Å of the sum of two covalent radii, or 0.3 Å with H.", "binding": "No atom of it is within bonding distance of the surface. It donates 1 hydrogen bond.", "hydrogen_bonds_ang": [{"adsorbate F–H···O": 1.89}], "height_of_its_lowest_F_over_the_outermost_O_ang": 0.55, "its_most_changed_bonds_free_and_adsorbed_ang": {"F–H": [[0.921, 0.931]]}, "largest_move_in_the_slab_but_for_H_ang": {"O": 0.11}, "shortest_distance_to_its_periodic_images_ang": 10.38}, "parts_of_the_energy_eV": {"straining_the_slab": 0.04, "straining_the_adsorbate": 0.0, "joining_the_two_in_those_shapes": -0.34}, "rVV10's_term_within_the_whole_eV": -0.1, "bader_charges_e": {"net_on_the_adsorbate's_atoms": -0.01, "at_its_closest_bonds_before_and_after": {"adsorbate H": [0.72, 0.73], "surface O (which had bonds to 1 Mo)": [-0.7, -0.77]}}, "dipole_of_the_free_adsorbate_debye": 1.79, "shift_of_the_vacuum_level_on_adsorption_eV": -0.03, "vibrations": {"about": "Harmonic and unscaled. The slab is fixed. Modes against the surface are rough, and those under 100 cm⁻¹ aren't listed.", "free_per_cm": [4092], "adsorbed_per_cm": [3856, 450, 407, 145, 124], "change_of_zero_point_energy_on_adsorption_eV": 0.06}, "structure": {"about": "In Å, from the slab's nearest atom, with z along the outward normal.", "cell_ang": [[11.036, 0.0, 0.0], [0.0, 11.71, 0.0], [0.0, 0.0, 23.0]], "adsorbate": ["F -1.81 -1.95 0.54", "H -1.13 -1.33 0.72"], "nearest_atoms_of_the_slab": ["O 0.00 0.00 0.00", "O -3.73 -3.92 0.00", "O 0.12 -3.92 -0.01", "O -3.72 0.09 0.01", "O 0.03 -1.99 -1.87", "O -3.68 -1.98 -1.86", "Mo 0.01 0.18 -1.67", "O -1.82 -0.12 -2.18", "Mo 0.03 -3.73 -1.66", "Mo -3.67 -3.72 -1.65", "O -1.82 -4.01 -2.17", "Mo -3.67 0.18 -1.65"]}}, "orbital_levels_from_the_vacuum_eV": {"about": "A thin slab's edges differ from a thick crystal's, and may be those of either face. An empty level within 1.2 eV of the vacuum is left out.", "r²SCAN+rVV10": {"clean_slab_over_the_whole_zone": {"highest_filled": -8.9, "lowest_empty": -6.58}, "free_adsorbate": {"highest_filled": -10.07}, "clean_slab_on_the_mesh": {"highest_filled": -9.01, "lowest_empty": -6.4}, "with_the_adsorbate_on_the_mesh": {"highest_filled": -8.98, "lowest_empty": -6.36, "shares_of_those_on_the_adsorbate": [0.0, 0.0]}}, "HSE06": {"clean_slab_over_the_whole_zone": {"highest_filled": -9.62, "lowest_empty": -6.35}, "free_adsorbate": {"highest_filled": -11.42}, "clean_slab_on_the_mesh": {"highest_filled": -9.74, "lowest_empty": -6.15}, "with_the_adsorbate_on_the_mesh": {"highest_filled": -9.71, "lowest_empty": -6.12, "shares_of_those_on_the_adsorbate": [0.0, 0.0]}}}, "runs_below": "They are those on the slab with its adsorbate, and any that ran out of memory. The references' had like inputs, and are left out with their warnings. The first steps were stopped after six on purpose, which the DFT code can call a failure.", "run_times": ["search for poses with the learned potential PET-MAD-S 1.6.0 and D3 (74 atoms): 717 s on 16 vCPUs (AMD EPYC).", "r²SCAN+rVV10 first steps from several poses in the DFT code, 3 runs (74 atoms): 131 to 572 s each on 8 vCPUs (AMD EPYC).", "r²SCAN+rVV10 relaxation, 2 runs (74 atoms): 171 to 187 s each on 8 vCPUs (AMD EPYC).", "r²SCAN+rVV10 forces at displaced structures, for vibrations, in the DFT code (74 atoms): 652 s on 8 vCPUs (AMD EPYC).", "r²SCAN+rVV10 single point, 2 runs (74 atoms): 240 to 327 s each on 8 vCPUs (AMD EPYC).", "rev-vdW-DF2 and RPBE single points (74 atoms): 73 s on 8 vCPUs (AMD EPYC).", "HSE06 single point (74 atoms): 22 s on one H200.", "ωB97M-V single point (74 atoms): 41 s on one H200."]}